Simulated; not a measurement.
{"formula": "La2ScAg3", "space_group": "P4/mmm", "property": "plasma frequency and Fermi velocity", "method": {"name": "r²SCAN", "program": "The DFT code and BoltzTraP2 26.3.1", "known_error": "In our tests on 28 metals, its plasma frequencies missed the measured ones by 13% in the median and were mostly too high, most of all in the magnets Fe and FeSn, at 1.7 and 2.6 times the measured."}, "notes": ["BoltzTraP2 interpolated the bands from 140 irreducible k-points. The sums over the Fermi surface are at 300 K, without spin–orbit coupling. The plasma frequency is Drude's, unscreened. All electrons are taken to have one mean free path λ, which isn't calculated. Correlations that make electrons heavier are left out."], "structure": {"cell": {"a": 3.606, "c": 11.446}, "sites": [["La", "2g", 0, 0, 0.3201], ["Sc", "1a", 0, 0, 0], ["Ag", "1d", 0.5, 0.5, 0.5], ["Ag", "2h", 0.5, 0.5, 0.1315]], "relaxed_in": "r²SCAN", "starting_structure": "a calculated one from the Alexandria database"}, "values": {"plasma_frequency_eV": 4.39, "rms_fermi_velocity_1e5_m_per_s": 4.47, "resistivity_times_mean_free_path_1e-16_ohm_m2": 12.1, "lowest_plasma_frequency_eV": 3.49, "highest_plasma_frequency_eV": 4.78, "resistivity_times_mean_free_path_along_best_axis_1e-16_ohm_m2": 10.4, "resistivity_times_mean_free_path_along_worst_axis_1e-16_ohm_m2": 18.0}, "ground_state": {"method": "r²SCAN", "program": "dft", "energy_above_hull_meV_per_atom": 31, "magnetic_order": "none"}, "notes_on_the_results": {"notes": ["The plasma frequency is 4.78 eV in the ab plane and 3.49 along c, with a root mean square of 4.39. On their own k-mesh, these sums have 0.92 states per eV and atom at the Fermi level.", "The resistivity times λ is 10.4 × 10⁻¹⁶ Ω m² in the ab plane and 18.0 along c, with a harmonic mean of 12.1."]}, "run_times": {"this_property": ["r²SCAN single point with band energies, 2 runs (6 atoms, 288 k-points): 14 s (bands at 60 k-points) and 24 s (bands at 140 k-points) on 4 vCPUs (AMD EPYC).", "r²SCAN single point with band energies (6 atoms, 288 k-points, bands at 320 k-points): 15 s on 16 vCPUs (AMD EPYC).", "BoltzTraP2, band interpolation and Boltzmann transport, 2 runs (6 atoms, 6 bands): 4 s (60 irreducible k-points) and 4 s (140 irreducible k-points) on 4 vCPUs (AMD EPYC).", "Together these used 7.1 vCPU-minutes."]}}